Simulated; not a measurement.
{"formula": "ZnC2O4", "space_group": "P2_1/c", "property": "point defect", "of": {"defect": "F on O's site", "site": ["O", "4e", 0.2015, 0.2029, 0.8223]}, "method": {"name": "HSE06 supercell at one k-point, with the atoms held where r²SCAN left them after a search in PBEsol, and corrected for its size", "program": "VASP 6.6.1, with our DFT code for the band gap and the permittivities, and pydefect 0.10.1 for the correction"}, "notes": ["The study in r²SCAN has these doubts. A charge more negative than −1 would be unusual for this defect, and isn't counted. Its last electrons may be trapped on the host's atoms beside it. Whether a charge more negative than −1 is stable isn't known, since that turns on an energy that this method can't give. The hybrid ran only on its structures, so a level beside a charge of −2 isn't settled here either.", "Only the nearest neighbours are listed, so longer bonds may be left out.", "The remaining notes are on the crystal's structure and ground state.", "The gap in r²SCAN is typically 20 to 30% too narrow, by our tests."], "caution": "Some of these results are doubtful; see the notes after them.", "values": {"host_band_gap_eV": 5.18, "stable_charges": [1, 0, -1], "further_charges_may_be_stable": true, "transition_levels": [{"charges": "+1/0", "above_valence_band_eV": 3.32, "below_conduction_band_eV": 1.86}, {"charges": "0/-1", "above_valence_band_eV": 4.3, "below_conduction_band_eV": 0.88}]}, "structure": {"cell": {"a": 5.331, "b": 5.118, "c": 6.132, "beta": 119.68}, "sites": [["Zn", "2a", 0, 0, 0], ["C", "4e", 0.4554, 0.1182, 0.9101], ["O", "4e", 0.2015, 0.2029, 0.8223], ["O", "4e", 0.3574, 0.7099, 0.6351]], "relaxed_in": "r²SCAN", "starting_structure": "a calculated one from the Materials Project"}, "ground_state": {"method": "r²SCAN", "program": "our DFT code", "energy_above_hull_meV_per_atom": 81, "magnetic_order": "none"}, "notes_on_the_results": {"notes": ["Charges from +1 to −3 were calculated, in a supercell of 84 atoms whose images lie 10.2 Å apart. There, at one mean-value k-point, away from Γ, VASP relaxed 19 defect structures with PBEsol, and then, with r²SCAN, the best at each charge that the defect held. A relaxation stops, often at its first step in the second functional, once it is predicted to gain under 4 meV more in the first or 8 meV in the second, and that gain is counted. One that runs out of steps may have up to 50 meV left. The size correction (after Kumagai and Oba) uses a static permittivity of 7 to 24 by axis. Of two sites it is on the one that is lowest at a charge of +1, by 0.10 eV in PBEsol. Its other charges were started only there, and on another site its levels may differ.", "VASP then ran HSE06 on five of the defect's structures and on the perfect cell, with the atoms held. Those are the states that were stable in r²SCAN or might become so, and the hybrid hasn't tested any other charge. The valence-band top is the perfect cell's highest level, moved by r²SCAN's step from its k-point to the true top, and the gap of 5.2 eV is HSE06's by our DFT code.", "As the Fermi level rises through the gap, the defect's charge seems to go from +1 to 0, then −1, then −2. (+1/0) lies 3.32 eV above the valence-band top and 1.86 eV below the conduction-band bottom. (0/−1) lies 4.30 eV above the valence-band top and 0.88 eV below the conduction-band bottom. (−1/−2) isn't settled, and came out 4.43 eV above the valence-band top and 0.75 eV below the conduction-band bottom.", "Counting from the valence-band top, the study from r²SCAN's energies, in the same gap, has (+1/0) at 3.24 eV; (0/−1) at 4.09 eV; (−1/−2) at 4.28 eV; (−2/−3) at 5.16 eV. Not all of that study's levels are settled.", "At a charge of +1, it has 1 C at 1.34 Å, where O had 1 C at 1.26 Å. At a charge of 0, with one unpaired electron and 71% of the atoms' spin on two C and one O, it has 1 C at 1.39 Å, where O had 1 C at 1.26 Å. At a charge of −1, it has 2 Zn at 1.95 Å, where O had 1 C at 1.26 Å and 1 Zn at 2.14 Å (of which 1 C is now 2.55 Å away), and lies 1.3 Å off the site, and one Zn atom has moved 1.0 Å towards the defect's site. At a charge of −2, with one unpaired electron and 75% of the atoms' spin on two C and one O, it has 2 Zn at 1.98 Å, where O had 1 C at 1.26 Å and 1 Zn at 2.14 Å (of which 1 C is now 2.73 Å away), and lies 1.7 Å off the site, and one Zn atom has moved 1.1 Å towards the defect's site.", "At a charge of −3, HSE06 leaves a force of 0.8 eV/Å, net of any in the perfect cell, on an atom of a localised state that misses being stable by 0.42 eV, so that state might gain up to some tenths of an eV by relaxing.", "In the study in r²SCAN, the last electron at a charge of −1 is bound hardly more deeply, if at all, than one that traps itself in the perfect crystal, which gains 1.29 eV with its self-interaction avoided. So it may belong or pass to the host, and that charge may not be stable. HSE06 often makes so wide a gap too narrow, by a few tenths of an eV or, in the widest, by over 2 eV, so levels may lie further from one edge or both than is given, and one just inside the true gap may be missed."], "on_the_method": {"known_error": "Twenty donors' levels were 0.13 eV from measured ones on average, but the eight deeper than 0.1 eV were 0.3 off and the worst 1.2."}}, "run_times": {"this_property": ["Our DFT code, r²SCAN single point (14 atoms, 72 k-points): 7 s on 4 vCPUs (AMD EPYC).", "Our DFT code, HSE06 single point with band energies (14 atoms, 36 k-points, bands at 1 k-point): 26 s on 16 vCPUs (AMD EPYC).", "Our DFT code, r²SCAN single point with band energies (14 atoms, 144 k-points, bands at 4 k-points): 10 s on 4 vCPUs (AMD EPYC).", "Our DFT code, r²SCAN DFPT Γ-point phonons, permittivity and Born charges with their ground state (14 atoms, 72 k-points, further k-points of its own for the field's response): 23 s on 16 vCPUs (AMD EPYC).", "pydefect, finite-size charge corrections, 24 runs: 2 to 3 s each on 4 vCPUs (AMD EPYC), summing to 57 s.", "Its runs, timed or not, include those on the perfect crystal, and the semilocal search for the defect's structures."]}}